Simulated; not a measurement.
{"formula": "Ni6ZnB3", "space_group": "Cmc2_1", "property": "orbital make-up of the electronic states", "method": {"name": "r²SCAN, with Löwdin's projections of the states", "program": "our DFT code", "known_error": "In our tests on 61 crystals, our DFT code and VASP agreed within 0.05 eV on a centre and 1 point on a share nine times in ten, but another choice of orbitals often changes a share by 10 to 60% of itself, and typically moves a centre by 0.1 eV, or by 0.3 for an early metal's d and 0.7 for a metal's p."}, "notes": ["Our DFT code projects the states on free atoms' orbitals, made orthogonal by Löwdin's method, and our own script averages over energy, so counts and shares are approximate.", "A shell's centre is the mean energy of the middle 80% of its filled states, over all its element's atoms, and its marks are the means around their 10% and 90% points. Its count includes its share of the bonds, so a formally empty shell has one too.", "In our tests against measurement (in arXiv:1505.05245 and arXiv:2007.11150), r²SCAN put the d states of Zn and Cd 1.6 to 3.2 eV too high.", "Energies are from the Fermi level, and states are counted down to −12 eV, or −17 for Zn 3d and B 2p. A shell may have gaps between its marks, so its centre is a mean and needn't be a level. Weight in a distant band can pull a mark far out, and the centre too.", "Densities of states are of both spins, and are converged to about 5%, except beside narrow peaks and in dips. Those at the Fermi level are averaged over about 0.1 eV, so beside a steep edge they take in its tail.", "The rest of the states lies in shells that aren't named, such as most elements' outer s, or in no orbital, as between the atoms. Most metals' empty p shells aren't projected on, so their neighbours' counts and shares take in part of that weight."], "structure": {"cell": {"a": 7.874, "b": 9.395, "c": 5.152}, "sites": [["Ni", "4a", 0, 0.0154, 0], ["Ni", "4a", 0, 0.2273, 0.3089], ["Ni", "8b", 0.1652, 0.461, 0.4295], ["Ni", "8b", 0.2389, 0.2968, 0.0609], ["Zn", "4a", 0, 0.2856, 0.7603], ["B", "4a", 0, 0.4092, 0.1321], ["B", "8b", 0.1899, 0.1012, 0.2336]], "relaxed_in": "r²SCAN", "starting_structure": "a calculated one from the Alexandria database"}, "values": {"filled_shells": {"Ni 3d": {"electrons_per_atom": 8.8, "centre_eV": -2.35, "lower_mark_eV": -4.7, "upper_mark_eV": -0.8}, "Zn 3d": {"electrons_per_atom": 9.9, "centre_eV": -7.52, "lower_mark_eV": -7.9, "upper_mark_eV": -6.6}, "B 2p": {"electrons_per_atom": 2.8, "centre_eV": -4.63, "lower_mark_eV": -7.5, "upper_mark_eV": -1.7}}, "states_at_the_fermi_level_per_eV_per_atom": 0.37, "mean_states_per_eV_per_atom_in_ranges_from_the_fermi_level": {"−1.5 to 0 eV": 1.17, "−0.3 to 0 eV": 0.39, "0 to 0.3 eV": 0.36, "0 to 1.5 eV": 0.3}, "shares_at_the_fermi_level_percent": {"Ni 3d": 68, "B 2p": 19, "the rest": 13}, "states_at_the_fermi_level_per_eV_per_atom_of_its_element": {"Ni 3d": 0.41, "Zn 3d": 0.012, "B 2p": 0.24}}, "ground_state": {"method": "r²SCAN", "program": "our DFT code", "energy_above_hull_meV_per_atom": 83, "magnetic_order": "none"}, "notes_on_the_results": {"notes": ["Within 1.5 eV of the Fermi level the density of states, per eV and atom and averaged over about 0.1 eV, is highest (1.89) at −1.25 eV. Within 1.5 eV of the Fermi level it is lowest (0.19) at +1.00 eV."]}, "run_times": {"this_property": ["Our DFT code, r²SCAN single point with density of states (20 atoms, 252 k-points, 1,573-point k-mesh for the density of states): 2.9 min on 16 vCPUs (Intel Xeon)."]}}